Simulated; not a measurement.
{"formula": "Y3Mg4", "space_group": "I4/mmm", "property": "a calculation that gave no result", "of": {"calculation": "magnetocrystalline anisotropy", "settings": {"functional": "r2SCAN", "self-consistent": false}}, "method": {"name": "magnetocrystalline anisotropy, for the crystal as relaxed in r²SCAN", "program": "dft"}, "caution": "The crystal's structure or ground state is in some doubt; see the notes after the results.", "structure": {"cell": {"a": 3.461, "c": 31.791}, "sites": [["Y", "2a", 0, 0, 0], ["Y", "4e", 0, 0, 0.292], ["Mg", "4e", 0, 0, 0.1334], ["Mg", "4e", 0, 0, 0.4272]], "relaxed_in": "r²SCAN", "starting_structure": "a calculated one from the Alexandria database"}, "ground_state": {"method": "r²SCAN", "program": "dft", "energy_above_hull_meV_per_atom": 59, "magnetic_order": "ferromagnetic", "kind_of_order_is_decided_in_this_method": false}, "notes_on_the_results": {"notes": ["The anisotropy is not settled, since the spins' response to spin–orbit coupling could not be solved.", "The remaining notes are on the crystal's structure and ground state.", "The magnetic order is undecided, since the lowest states are too close to rank with confidence. DFT often gives a metal weak moments that the real one lacks, so this one's may not be real."]}, "run_times": {"this_calculation": ["r²SCAN single point with force-theorem magnetic anisotropy, stopped by an error (7 atoms, 288 k-points, spin-polarised): 22 s on 16 vCPUs (AMD EPYC)."]}}